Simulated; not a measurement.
{"formula": "LaRuF6", "space_group": "Fm-3m", "property": "band gap", "method": {"name": "HSE06, without phonons or spin–orbit coupling", "program": "dft", "known_error": "In our one test on a magnet of a 4d or 5d metal HSE06's gap was about 2 eV wider than the measured one, and in 44 magnetic insulators of 3d metals it missed by 0.7 eV on average."}, "notes": ["Whether the gap is direct is judged in the zone of the magnetic cell, which is twice as large as the crystal's primitive cell and folds its bands.", "Excitations within a partly filled d shell can absorb light far below this gap.", "An atomic sphere holds only a third to three quarters of a 4d or 5d ion's spin.", "The remaining notes are on the crystal's structure and ground state.", "r²SCAN can choose the wrong magnetic order, or give one to a crystal that really has none."], "caution": "The crystal's structure or ground state is in some doubt; see the notes after the results.", "structure": {"cell": {"a": 8.636}, "sites": [["La", "4a", 0, 0, 0], ["Ru", "4b", 0.5, 0.5, 0.5], ["F", "24e", 0.2693, 0, 0]], "relaxed_in": "r²SCAN", "starting_structure": "a calculated one from the Alexandria database"}, "values": {"band_gap_eV": 2.68, "gap_type": "direct", "least_direct_gap_eV": 2.68, "sizes_of_the_largest_moments_within_atomic_spheres_μB": {"Ru": 0.65}}, "ground_state": {"method": "r²SCAN", "program": "dft", "energy_above_hull_meV_per_atom": 116, "band_gap_eV": 0.81, "magnetic_order": "antiferromagnetic"}, "notes_on_the_results": {"notes": ["The remaining notes are on the crystal's structure and ground state.", "A distortion to a lower symmetry shifts atoms by up to 0.03 Å, which is averaged out in the structure that is given.", "The ground state leaves out spin–orbit coupling, which is strong on Ru, and can change or remove the moments, and with them the order and any gap."]}, "run_times": {"this_property": ["HSE06 single point with band energies (16 atoms, 32 k-points, bands at 5 k-points, spin-polarised): 34 s on 16 vCPUs (AMD EPYC)."]}}